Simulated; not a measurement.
{"fragment": "H2O2", "formula": "H2O2", "covered_by": "(Cp)*, 4 in the cell, or 2.3 a nm²", "abbreviations": {"Cp": "cyclopentadienyl, C5H5"}, "face": "Mo(110)", "about": "Part of a network of reactions for the thermal atomic layer deposition of Mo on itself. The slab was cut from the crystal at rev-vdW-DF2's lattice (a = 3.149 Å), and is 6.7 Å thick, with its lowest 50% of atoms held. In rev-vdW-DF2's tests of this slab with Cl, CO and an adatom, a finer k-mesh than the energies' moved an energy of adsorption by up to 0.03 eV (1.5%), a wider cell (where the site was the same) by 0.02 eV (0.8%), and more held layers by 0.02 eV (0.9%), where the percentages are of those energies' mean size. ", "method": "Plane-wave PAW DFT in our DFT code. rev-vdW-DF2 made the structures and vibrations, from starts that learned potentials proposed, and r²SCAN+rVV10, optB88-vdW and RPBE are single points on those structures. optB88-vdW is close kin to rev-vdW-DF2, so their agreement shows little. RPBE has no dispersion, so it binds large fragments too weakly, to the slab and to each other. A star marks what is adsorbed. Energies are electronic, with no zero-point energy unless they say so. PET-MAD ran with D3 dispersion. The slab is Mo100, with its lowest 50 atoms held, in a cell of 1.75 nm² by 22.5 Å, with a dipole correction. Its k-mesh is 2×2 shifted for structures and 3×3 for energies, which are extrapolated from a Gaussian smearing of 0.2 eV. Each energy had a search for lower electronic states. rev-vdW-DF2's also tested for a magnet, and the other methods have spin only where it found one. In a bond or a structure the slab's atoms are marked (s) and the layer's (l), and z is from the slab's highest atom under the layer alone. Atoms count as bonded within 1.22 times the sum of their covalent radii plus 0.1 Å, and hollows of different stacking aren't told apart. The layer's copies are spectators, and whatever the equation names is added to them. Every structure has that same count, which stay whole on the slab but are arranged anew, and its energy is taken against the layer alone, as its own search arranged it, which needn't be the lowest way. What is added can squeeze the spectators into the rest of a small cell, which can cost more than on a wide face at this coverage. Only a metal atom that is added, bare or in a complex, may bond to spectators, and not if one of its ligands is their like. Any other bond to one counts as another species, and so as another step. Whether such a layer would form, or last at a process's temperature, isn't tested here.", "the_layer_alone_in_rev-vdW-DF2": {"copies_by_their_bonds": {"C to 1 Mo; C to 2 Mo (×4)": 4}}, "known_errors": ["Against 9 binding energies of H, O and small molecules on Ru, Rh and Ir, derived from measurements, the mean absolute error was 0.33 eV (29% of the mean size) in rev-vdW-DF2, 0.49 (43%) in r²SCAN+rVV10, 0.33 (29%) in optB88-vdW and 0.29 (25%) in RPBE. In rev-vdW-DF2, all of them were too strong. RPBE's error is mostly that of NH₃ and two alkanes, which it binds too weakly or not at all. In rev-vdW-DF2, 7 differences between them of over 0.2 eV (0.61 on average) were 25% off, and 100% had the right sign. So rev-vdW-DF2 missed our pass mark (0.2 eV and 25%, with differences under 50% off and 85% right in sign). Trends between faces are barely tested. No measured case had a halogen, a precursor or a large ligand, or was on Mo or a compound.", "That check is of clean faces. Among spectators only two values were checked, water's binding among O on Ru and CO's barrier to burning among O on Rh (with 0.44 of a layer, against the measured 0.5), and the mean absolute error was 0.18 eV (20% of the mean size) in rev-vdW-DF2, 0.33 (37%) in r²SCAN+rVV10, 0.18 (21%) in optB88-vdW and 0.27 (30%) in RPBE. These are too few for a pass.", "A lower arrangement may exist. A fragment that is no step's reactant has seldom had such a start.", "Of 161 random states and tops on covered faces, a search twice as long from another seed found one lower by over 0.1 eV for 29 (18%), by 1.12 eV at most, and only a higher one for 25. It found one for 1 of the 2 that had none.", "In 14 random cases with no spin in the narrower cells, VASP's r²SCAN+rVV10 gave the saddles' heights over their two ends within 0.008 eV of this program's on average (1.0% of their mean size), and 0.04 eV at worst."], "search": "The learned potential PET-MAD relaxed 73 starts, and then 32 changes to the lowest. Some were set aside, as it broke up (43 starts). Another learned potential relaxed the lowest again. DFT relaxed 3 of the proposed structures.", "outcome": "No minimum was found in which it and the layer both stay whole, with no bond between them that would count as another species. In rev-vdW-DF2 the lowest of the starts that broke gave 2 OH*.", "run_times": ["a search for a fragment's layers with the learned potential PET-MAD (190 atoms): 2,971 s on 16 vCPUs (AMD EPYC).", "anneals by molecular dynamics, and relaxations with a learned potential, and not DFT (140 atoms): 164 s on one shared H100.", "relaxations with a learned potential, and not DFT, 2 runs (140 to 144 atoms): 1 s each on one shared H100.", "rev-vdW-DF2 relaxation of a slab in our DFT code, 7 runs (140 to 144 atoms): 162 to 1,243 s each on 16 vCPUs (AMD EPYC, Intel Xeon).", "rev-vdW-DF2 single point on a slab in our DFT code, with a search for lower electronic states, 3 runs (140 atoms): 57 to 584 s each on 16 vCPUs (AMD EPYC).", "a search for a fragment's poses with the learned potential PET-MAD (104 atoms): 360 s on 16 vCPUs (AMD EPYC).", "a search for a fragment's poses among spectators with the learned potential PET-MAD (144 atoms): 792 s on 16 vCPUs (Intel Xeon).", "r²SCAN+rVV10 single point on a slab in our DFT code, with a search for lower electronic states (140 atoms): 674 s on 16 vCPUs (Intel Xeon).", "optB88-vdW single point on a slab in our DFT code, with a search for lower electronic states (140 atoms): 139 s on 16 vCPUs (AMD EPYC).", "RPBE single point on a slab in our DFT code, with a search for lower electronic states (140 atoms): 93 s on 16 vCPUs (AMD EPYC)."]}